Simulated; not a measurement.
{"material": "Os(0001) on HfO₂(100) (polar orthorhombic hafnia structure)", "family": "metal films on oxides and halides", "design": {"metal": "Os(0001)", "substrate": "o-HfO2(100)"}, "interface": "Os(0001) on HfO₂(100) (polar orthorhombic hafnia structure)", "metal_structure": "hcp", "model": "A clean film on a clean face, at 0 K. It is strained to a common cell with at least six of its atoms to a layer, and never to a smaller one or a multiple of that, even where the two lattices match, so it usually meets the face at many different sites. The work of adhesion is the work to part them, or twice the metal's surface energy if that is less. The contact angle follows from it by the Young–Dupré equation.", "method": "r²SCAN+rVV10 with PAW at 450 eV, in the DFT code. The learned potential PET-MAD searched for the face's reconstruction and the film's placing, and DFT relaxed the lowest that it found, with the ceramic's lower half held and the film's outer layers rigid. There is no dipole correction. Each material's crystal and surface energy, and an insulator's band edges, were calculated once beforehand, and aren't among this design's timed runs.", "check_against_measurements": {"summary": "The work of adhesion was compared with published wetting, mostly read at second hand (Harding 1970, Ogino 1973, Li 1992, Gladkikh 2015, and others). Nearly all is of liquid drops, whose works were divided by 0.78, the median ratio of the liquids' measured tensions to the calculated surface energies. On 46 pairs, changes were 0.73 J/m² off, against 0.84 for predicting none, but changes of substrate alone were no better than predicting none, and Fe, Co and Ni on silica came out about 1 J/m² too low. So the least change is supported only for a change of metal. A single contact angle, fitted to all pairs, does better, at 0.60. Pairs that reacted in the laboratory were left out, though some are allowed here, such as Ti on MgO. The angle was not scored, and the height and the barrier are unchecked. Three pairs that were found later, on Y₂O₃ and BaTiO₃, were missed by 0.4 to 0.6 J/m², and leave those figures nearly as they are. Only 16 of the listed crystals were compared, so the rest are unchecked, as are films of Sb, Bi and compounds.", "properties": {"work of adhesion": {"bar": "missed, with an error in a change of 0.73 J/m² where at most 0.45 was allowed, and 73% of signs right where 80% were needed", "least_change_taken_as_resolved": "0.8 J/m²"}}, "failed": {"a work of adhesion's change between two substrates": "an error in a change of 0.68 J/m², against a bar of 0.45 and 0.60 for predicting no change"}}, "work_of_adhesion_J_per_m2": 1.71, "work_to_part_J_per_m2": 1.71, "work_to_part_before_sides_relax_J_per_m2": 2.49, "work_to_part_by_PET_MAD_J_per_m2": 1.19, "given_back_as_sides_relax_J_per_m2": {"film": 0.09, "ceramic": 0.68}, "contact_angle_degrees": 122, "metal_surface_energy_J_per_m2": 3.64, "ceramic_surface_energy_mean_of_both_faces_J_per_m2": 1.98, "first_layer_above_highest_ceramic_atom_angstrom": 1.84, "first_layer_to_nearest_ceramic_atom": {"Os–O": {"least_angstrom": 2.0, "mean_angstrom": 2.5, "film_atoms": 15, "film_atoms_near_the_least": 9, "near_means_within_angstrom": 0.35}, "Os–Hf": {"least_angstrom": 2.77, "mean_angstrom": 3.19, "film_atoms": 15, "film_atoms_near_the_least": 5, "near_means_within_angstrom": 0.35}}, "in_the_top_angstrom_of_a_cell_of_the_bare_face": "2 O and 1 Hf", "area_angstrom2": 101.3, "film_principal_strains": [0.0426, 0.0029], "angle_as_laid_between_film_shortest_in_plane_bond_and_face_shortest_repeat_degrees": 14.0, "k_mesh": [3, 3, 1], "electron_barrier_with_HSE06_edges_eV": 2.56, "ceramic_HSE06_gap_on_its_mesh_eV": 6.14, "barrier_range_over_the_middle_atoms_eV": 0.43, "barrier_definition": "The bulk's HSE06 conduction edge, lined up on the electrostatic potential at the slab's middle atoms, less the slab's r²SCAN+rVV10 Fermi level. The range is the span of those atoms' line-ups. That span is between single sites of a thin, relaxed slab, and isn't the mean's error. In 173 test designs the innermost atoms alone moved the mean by at most about 0.25 eV.", "bulk_HSE06_and_r2SCAN_edges_seconds_on_16_CPUs": 103, "crystals": ["HfO₂ is indexed in Pca21, with a = 5.230 Å, b = 5.018 Å, c = 5.045 Å, as DFT relaxed it. It started from the Materials Project's entry mp-685097, which PET-MAD relaxed first."], "structure_relaxed_by_PET_MAD": {"cell_angstrom": [[10.036, 0.0, 0.0], [0.0, 10.09, 0.0], [0.0, 0.0, 29.29]], "elements": ["O", "O", "O", "O", "O", "O", "O", "O", "Hf", "Hf", "Hf", "Hf", "Hf", "Hf", "Hf", "Hf", "O", "O", "O", "O", "O", "O", "O", "O", "O", "O", "O", "O", "O", "O", "O", "O", "Hf", "Hf", "Hf", "Hf", "Hf", "Hf", "Hf", "Hf", "O", "O", "O", "O", "O", "O", "O", "O", "O", "O", "O", "O", "O", "O", "O", "O", "Hf", "Hf", "Hf", "Hf", "Hf", "Hf", "Hf", "Hf", "O", "O", "O", "O", "O", "O", "O", "O", "O", "O", "O", "O", "O", "O", "O", "O", "Hf", "Hf", "Hf", "Hf", "Hf", "Hf", "Hf", "Hf", "O", "O", "O", "O", "O", "O", "O", "O", "Os", "Os", "Os", "Os", "Os", "Os", "Os", "Os", "Os", "Os", "Os", "Os", "Os", "Os", "Os", "Os", "Os", "Os", "Os", "Os", "Os", "Os", "Os", "Os", "Os", "Os", "Os", "Os", "Os", "Os", "Os", "Os", "Os", "Os", "Os", "Os", "Os", "Os", "Os", "Os", "Os", "Os", "Os", "Os", "Os", "Os", "Os", "Os", "Os", "Os", "Os", "Os", "Os", "Os", "Os", "Os", "Os", "Os", "Os", "Os"], "positions_angstrom": [[5.047, 1.264, 5.5], [5.047, 6.309, 5.5], [0.029, 1.264, 5.5], [0.029, 6.309, 5.5], [2.472, 3.974, 5.725], [2.472, 9.019, 5.725], [7.49, 3.974, 5.725], [7.49, 9.019, 5.725], [1.206, 2.541, 6.446], [1.206, 7.586, 6.446], [6.223, 2.541, 6.446], [6.223, 7.586, 6.446], [3.811, 5.145, 6.627], [3.811, 0.1, 6.627], [8.829, 5.145, 6.627], [8.829, 0.1, 6.627], [2.745, 1.667, 7.285], [2.745, 6.712, 7.285], [7.763, 1.667, 7.285], [7.763, 6.712, 7.285], [0.121, 3.818, 7.59], [0.121, 8.863, 7.59], [5.139, 3.818, 7.59], [5.139, 8.863, 7.59], [0.131, 1.307, 8.073], [0.131, 6.352, 8.073], [5.148, 1.307, 8.073], [5.148, 6.352, 8.073], [2.789, 4.288, 8.456], [2.789, 9.333, 8.456], [7.807, 4.288, 8.456], [7.807, 9.333, 8.456], [3.814, 2.564, 9.026], [3.814, 7.609, 9.026], [8.832, 2.564, 9.026], [8.832, 7.609, 9.026], [1.154, 5.08, 9.335], [1.154, 0.035, 9.335], [6.172, 5.08, 9.335], [6.172, 0.035, 9.335], [2.147, 1.83, 9.875], [2.147, 6.874, 9.875], [7.165, 1.83, 9.875], [7.165, 6.874, 9.875], [4.814, 3.781, 10.414], [4.814, 8.826, 10.414], [9.832, 3.781, 10.414], [9.832, 8.826, 10.414], [4.814, 1.258, 10.576], [4.814, 6.303, 10.576], [9.832, 1.258, 10.576], [9.832, 6.303, 10.576], [2.156, 4.298, 11.136], [2.228, 9.332, 11.104], [7.153, 4.358, 11.11], [7.17, 9.354, 11.144], [1.135, 2.56, 11.644], [1.19, 7.59, 11.603], [6.171, 2.57, 11.583], [6.165, 7.565, 11.623], [3.848, 5.016, 11.96], [3.873, -0.02, 12.008], [8.801, 5.142, 11.96], [8.824, 0.08, 11.934], [2.594, 1.522, 12.699], [2.795, 6.75, 12.619], [7.755, 1.793, 12.544], [7.728, 6.838, 12.731], [0.063, 3.876, 12.917], [0.221, 8.974, 12.861], [4.913, 3.518, 12.82], [5.177, 8.725, 13.024], [0.038, 1.39, 13.371], [0.187, 6.427, 13.221], [5.079, 1.078, 13.571], [5.099, 6.096, 13.373], [2.723, 4.153, 13.818], [2.917, 9.177, 13.783], [7.648, 4.303, 13.708], [7.914, 9.426, 13.809], [3.994, 2.65, 14.44], [3.814, 7.458, 14.345], [8.635, 2.642, 14.285], [9.093, 7.878, 14.285], [1.108, 5.058, 14.477], [1.409, 0.241, 14.349], [6.534, 5.576, 14.803], [6.189, -0.208, 14.716], [2.56, 1.491, 15.36], [2.154, 6.591, 15.272], [7.285, 1.574, 15.28], [8.411, 6.36, 15.346], [5.308, 3.822, 15.387], [5.908, 7.716, 15.201], [-0.19, 3.863, 15.404], [0.466, 8.878, 15.346], [6.807, 4.938, 17.478], [8.778, 6.882, 17.335], [8.148, 9.61, 17.418], [7.493, 12.221, 17.33], [11.624, 6.308, 17.314], [10.801, 8.966, 17.373], [10.157, 11.638, 17.445], [9.56, 4.181, 17.398], [14.227, 5.656, 17.45], [13.516, 8.338, 17.406], [12.837, 11.048, 17.369], [12.22, 3.621, 17.455], [16.14, 7.651, 17.345], [15.486, 10.338, 17.381], [14.92, 13.105, 17.338], [7.981, 3.756, 19.474], [9.978, 5.821, 19.422], [9.291, 8.481, 19.453], [8.618, 11.196, 19.479], [12.626, 5.161, 19.476], [11.955, 7.832, 19.46], [11.315, 10.512, 19.462], [10.64, 13.216, 19.496], [15.303, 4.465, 19.511], [14.654, 7.185, 19.475], [13.967, 9.864, 19.483], [13.345, 12.541, 19.468], [7.293, 6.52, 19.454], [6.606, 9.176, 19.462], [15.994, 11.892, 19.458], [6.838, 4.927, 21.634], [8.845, 6.945, 21.634], [8.176, 9.636, 21.634], [7.507, 12.326, 21.634], [11.521, 6.273, 21.634], [10.852, 8.963, 21.634], [10.183, 11.654, 21.634], [9.514, 4.255, 21.634], [14.197, 5.6, 21.634], [13.528, 8.291, 21.634], [12.859, 10.981, 21.634], [12.19, 3.582, 21.634], [16.205, 7.618, 21.634], [15.536, 10.308, 21.634], [14.866, 12.999, 21.634], [7.953, 3.806, 23.79], [9.96, 5.824, 23.79], [9.291, 8.515, 23.79], [8.622, 11.205, 23.79], [12.636, 5.152, 23.79], [11.967, 7.842, 23.79], [11.298, 10.533, 23.79], [10.629, 13.223, 23.79], [15.312, 4.479, 23.79], [14.644, 7.17, 23.79], [13.974, 9.86, 23.79], [13.305, 12.551, 23.79], [7.284, 6.497, 23.79], [6.615, 9.187, 23.79], [15.982, 11.878, 23.79]]}, "structure_relaxed_by_DFT": {"cell_angstrom": [[10.036, 0.0, 0.0], [0.0, 10.09, 0.0], [0.0, 0.0, 29.29]], "elements": ["O", "O", "O", "O", "O", "O", "O", "O", "Hf", "Hf", "Hf", "Hf", "Hf", "Hf", "Hf", "Hf", "O", "O", "O", "O", "O", "O", "O", "O", "O", "O", "O", "O", "O", "O", "O", "O", "Hf", "Hf", "Hf", "Hf", "Hf", "Hf", "Hf", "Hf", "O", "O", "O", "O", "O", "O", "O", "O", "O", "O", "O", "O", "O", "O", "O", "O", "Hf", "Hf", "Hf", "Hf", "Hf", "Hf", "Hf", "Hf", "O", "O", "O", "O", "O", "O", "O", "O", "O", "O", "O", "O", "O", "O", "O", "O", "Hf", "Hf", "Hf", "Hf", "Hf", "Hf", "Hf", "Hf", "O", "O", "O", "O", "O", "O", "O", "O", "Os", "Os", "Os", "Os", "Os", "Os", "Os", "Os", "Os", "Os", "Os", "Os", "Os", "Os", "Os", "Os", "Os", "Os", "Os", "Os", "Os", "Os", "Os", "Os", "Os", "Os", "Os", "Os", "Os", "Os", "Os", "Os", "Os", "Os", "Os", "Os", "Os", "Os", "Os", "Os", "Os", "Os", "Os", "Os", "Os", "Os", "Os", "Os", "Os", "Os", "Os", "Os", "Os", "Os", "Os", "Os", "Os", "Os", "Os", "Os"], "positions_angstrom": [[5.047, 1.264, 5.5], [5.047, 6.309, 5.5], [0.029, 1.264, 5.5], [0.029, 6.309, 5.5], [2.472, 3.974, 5.725], [2.472, 9.019, 5.725], [7.49, 3.974, 5.725], [7.49, 9.019, 5.725], [1.206, 2.541, 6.446], [1.206, 7.586, 6.446], [6.223, 2.541, 6.446], [6.223, 7.586, 6.446], [3.811, 5.145, 6.627], [3.811, 0.1, 6.627], [8.829, 5.145, 6.627], [8.829, 0.1, 6.627], [2.745, 1.667, 7.285], [2.745, 6.712, 7.285], [7.763, 1.667, 7.285], [7.763, 6.712, 7.285], [0.121, 3.818, 7.59], [0.121, 8.863, 7.59], [5.139, 3.818, 7.59], [5.139, 8.863, 7.59], [0.131, 1.307, 8.073], [0.131, 6.352, 8.073], [5.148, 1.307, 8.073], [5.148, 6.352, 8.073], [2.789, 4.288, 8.456], [2.789, 9.333, 8.456], [7.807, 4.288, 8.456], [7.807, 9.333, 8.456], [3.814, 2.564, 9.026], [3.814, 7.609, 9.026], [8.832, 2.564, 9.026], [8.832, 7.609, 9.026], [1.154, 5.08, 9.335], [1.154, 0.035, 9.335], [6.172, 5.08, 9.335], [6.172, 0.035, 9.335], [2.147, 1.83, 9.875], [2.147, 6.874, 9.875], [7.165, 1.83, 9.875], [7.165, 6.874, 9.875], [4.814, 3.781, 10.414], [4.814, 8.826, 10.414], [9.832, 3.781, 10.414], [9.832, 8.826, 10.414], [4.814, 1.258, 10.576], [4.814, 6.303, 10.576], [9.832, 1.258, 10.576], [9.832, 6.303, 10.576], [2.172, 4.309, 11.116], [2.226, 9.329, 11.07], [7.161, 4.36, 11.08], [7.176, 9.37, 11.118], [1.132, 2.554, 11.654], [1.183, 7.595, 11.624], [6.156, 2.561, 11.637], [6.134, 7.574, 11.632], [3.86, 5.033, 11.982], [3.84, 0.025, 12.024], [8.816, 5.118, 11.969], [8.822, 0.088, 11.939], [2.536, 1.496, 12.646], [2.795, 6.762, 12.619], [7.792, 1.82, 12.503], [7.716, 6.832, 12.748], [0.135, 3.895, 12.885], [0.232, 9.005, 12.844], [5.085, 3.697, 12.904], [5.226, 8.85, 13.006], [0.05, 1.403, 13.345], [0.198, 6.463, 13.205], [5.072, 1.242, 13.473], [5.171, 6.27, 13.173], [2.815, 4.159, 13.816], [2.95, 9.234, 13.784], [7.736, 4.288, 13.646], [7.947, 9.487, 13.796], [4.2, 2.854, 14.58], [3.868, 7.535, 14.328], [8.684, 2.613, 14.305], [9.177, 7.992, 14.35], [1.157, 5.09, 14.408], [1.444, 0.344, 14.399], [6.712, 5.785, 14.54], [6.204, -0.088, 14.625], [2.686, 1.611, 15.294], [2.286, 6.535, 15.246], [7.081, 1.753, 15.117], [8.576, 6.334, 15.239], [5.304, 4.616, 15.425], [5.946, 7.69, 15.118], [-0.14, 3.885, 15.312], [0.734, 8.72, 15.251], [6.665, 4.573, 17.246], [8.73, 6.635, 17.241], [8.078, 9.354, 17.258], [7.399, 11.967, 17.216], [11.57, 6.039, 17.214], [10.748, 8.704, 17.274], [10.047, 11.326, 17.258], [9.504, 3.94, 17.273], [14.153, 5.217, 17.282], [13.44, 8.065, 17.285], [12.804, 10.752, 17.257], [12.159, 3.274, 17.297], [16.075, 7.404, 17.232], [15.426, 10.046, 17.273], [14.77, 12.662, 17.356], [7.882, 3.5, 19.295], [9.896, 5.53, 19.3], [9.2, 8.208, 19.323], [8.543, 10.892, 19.343], [12.547, 4.853, 19.31], [11.875, 7.538, 19.344], [11.211, 10.244, 19.33], [10.54, 12.9, 19.339], [15.237, 4.172, 19.366], [14.554, 6.867, 19.319], [13.885, 9.54, 19.348], [13.23, 12.245, 19.365], [7.203, 6.191, 19.293], [6.537, 8.879, 19.335], [15.919, 11.558, 19.383], [6.749, 4.63, 21.445], [8.756, 6.648, 21.445], [8.087, 9.339, 21.445], [7.418, 12.03, 21.445], [11.433, 5.976, 21.445], [10.764, 8.666, 21.445], [10.094, 11.357, 21.445], [9.425, 3.958, 21.445], [14.109, 5.303, 21.445], [13.44, 7.994, 21.445], [12.771, 10.684, 21.445], [12.102, 3.285, 21.445], [16.116, 7.321, 21.445], [15.447, 10.012, 21.445], [14.778, 12.702, 21.445], [7.864, 3.509, 23.6], [9.872, 5.527, 23.6], [9.202, 8.218, 23.6], [8.533, 10.908, 23.6], [12.548, 4.855, 23.6], [11.879, 7.545, 23.6], [11.21, 10.236, 23.6], [10.54, 12.926, 23.6], [15.224, 4.182, 23.6], [14.555, 6.873, 23.6], [13.886, 9.563, 23.6], [13.217, 12.254, 23.6], [7.195, 6.2, 23.6], [6.526, 8.891, 23.6], [15.893, 11.581, 23.6]]}, "run_times": ["search of a film's placings with PET-MAD (156 atoms): 168 s on 16 vCPUs (AMD EPYC).", "r²SCAN+rVV10 relaxation of a slab, 5 runs (60 to 156 atoms): 98 to 4,068 s each on 16 vCPUs (AMD EPYC, Intel Xeon).", "r²SCAN+rVV10 levels of a slab (156 atoms): 309 s on 16 vCPUs (AMD EPYC)."]}